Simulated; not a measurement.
{"formula": "Mg2PaPuO8", "space_group": "Cmmm", "property": "band gap", "method": {"name": "HSE06, without phonons or spin–orbit coupling", "program": "dft", "known_error": "We have no test on such magnets, and in our tests on four magnetic dioxides of actinides HSE06 missed the measured gap by 0.3 eV on average."}, "notes": ["Whether the gap is direct is judged in the zone of the magnetic cell, which is twice as large as the crystal's primitive cell and folds its bands.", "Spin–orbit coupling, which is left out, splits a partly filled f shell, and may change this gap markedly.", "The remaining notes are on the crystal's structure and ground state.", "Few compounds of Pa have been made, so a missing competing phase is likelier than usual.", "A partly filled 5f shell has several states in r²SCAN, and a calculation can end in one that is up to 0.1 eV per atom above the lowest, with another gap and another ranking of the magnetic orders.", "r²SCAN puts the filled 5f levels of plutonium too high and the empty ones too low, so the real gap may be much wider than r²SCAN's, as it was by 1.5 to 2 eV in our tests of three dioxides.", "r²SCAN can choose the wrong magnetic order, or give one to a crystal that really has none."], "caution": "The crystal's structure or ground state is in some doubt; see the notes after the results.", "structure": {"cell": {"a": 6.589, "b": 6.628, "c": 6.948}, "sites": [["Mg", "4k", 0, 0, 0.2429], ["Pa", "2b", 0.5, 0, 0], ["Pu", "2c", 0.5, 0, 0.5], ["O", "4g", 0.1942, 0, 0], ["O", "4h", 0.2125, 0, 0.5], ["O", "8n", 0, 0.3051, 0.2699]], "relaxed_in": "r²SCAN", "starting_structure": "a calculated one from the Alexandria database"}, "values": {"band_gap_eV": 2.19, "gap_type": "indirect", "least_direct_gap_eV": 2.24, "band_gap_with_spin_orbit_eV": null}, "ground_state": {"method": "r²SCAN", "program": "dft", "energy_above_hull_meV_per_atom": 51, "band_gap_eV": 1.11, "band_gap_with_spin_orbit_eV": 0.93, "magnetic_order": "antiferromagnetic"}, "notes_on_the_results": {"notes": ["HSE06 with spin–orbit coupling isn't set up here for magnets. The change that the coupling makes in r²SCAN would leave a gap of 2.01 eV, but what it does to this partly filled shell there needn't hold in HSE06.", "The remaining notes are on the crystal's structure and ground state.", "The ground state's moments on plutonium are the spins alone, without the orbital moments that spin–orbit coupling brings. The real moments on plutonium, and their order, may be quite different, or they may vanish."]}, "run_times": {"this_property": ["HSE06 single point with band energies, 2 runs (24 atoms, 30 k-points, bands at 10 k-points, spin-polarised): 9.6 to 13 min each on 16 vCPUs (Intel Xeon).", "PBEsol+U single point, 2 runs (24 atoms, 12 k-points, spin-polarised): 11 to 18 s each on 4 vCPUs (AMD EPYC).", "PBEsol+U search for the lowest filling of the orbitals (24 atoms, 12 k-points, spin-polarised, light settings): 39 s on 4 vCPUs (AMD EPYC).", "Together these used 6.2 vCPU-hours."]}}